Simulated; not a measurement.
{"formula": "La3Ga8", "space_group": "Immm", "property": "Bader charges", "method": {"name": "r²SCAN, with Bader's analysis of the density", "program": "our DFT code", "known_error": "In our tests on over 100 crystals, our DFT code's and VASP's mean charges of an element differed by 0.01 e in the median, and by about 0.3 e at most, in perchlorates, where our DFT code's match a calculation with all the electrons."}, "notes": ["Sites are numbered by element in the order of the structure's list, and are given only where an element's atoms differ by 0.05 e or more.", "A Bader charge is not an oxidation state: in a salt it's usually smaller, and in an alloy it also counts how the atoms share the space.", "Our own script averages the atoms' charges, and gives any maximum of the density on a bond between two like atoms of a non-metal or metalloid to those atoms.", "Electrons between the atoms, as in an electride, count as an atom's unless the density has a maximum there."], "structure": {"cell": {"a": 4.309, "b": 4.474, "c": 25.236}, "sites": [["La", "2a", 0, 0, 0], ["La", "4j", 0.5, 0, 0.147], ["Ga", "4i", 0, 0, 0.2486], ["Ga", "4i", 0, 0, 0.4511], ["Ga", "4j", 0.5, 0, 0.3059], ["Ga", "4j", 0.5, 0, 0.4039]], "relaxed_in": "r²SCAN", "starting_structure": "a calculated one, made by putting other elements into a structure from the Materials Project or the Crystallography Open Database and relaxing it with the learned potential PET-OMat"}, "values": {"mean_charges_e": {"La": 1.44, "Ga": -0.54}, "charges_of_unlike_sites_e": {"Ga1": -0.29, "Ga2": -0.7, "Ga3": -0.43, "Ga4": -0.74}, "mean_basin_volumes_Å3": {"La": 23.9, "Ga": 21.4}}, "ground_state": {"method": "r²SCAN", "program": "our DFT code", "energy_above_hull_meV_per_atom": 0, "magnetic_order": "none"}, "run_times": {"this_property": ["Our DFT code, r²SCAN single point with Bader charges (11 atoms, 400 k-points): 14 s on 16 vCPUs (AMD EPYC)."]}}